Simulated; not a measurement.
{"reaction": "HfCl2(NMe2)2 → HfCl2(NMe2) + NMe2", "what": "Loss of NMe2 from dichlorobis(dimethylamido)hafnium as a radical, in the gas", "ligands": {"NMe2": "dimethylamido"}, "about": "Each species is calculated as one uncharged molecule in vacuum, in its lowest form found, whatever its form in a real solid, liquid or vapour. Molecules are chosen to fill series, and some have never been made.", "series": ["Loss of NMe2 from MCl2(NMe2)2 as a radical, in the gas", "Loss of X from HfCl2X2 as a radical, in the gas", "Loss of NMe2 from Hf(NMe2)2Z2 as a radical, in the gas", "Loss of NMe2 from Hf(NMe2)ₙCl₄₋ₙ as a radical, in the gas"], "method": {"program": "The DFT code, in Gaussian basis sets, with all electrons and scalar relativity (X2C).", "structures": "Shapes, conformers and spins were searched with the learned potential OrbMol-v2. The lowest few of each spin were then relaxed in PBE0-D3(BJ), which also gave the harmonic vibrations. That used x2c-TZVPPall on C and H, and the energies' basis on other atoms.", "energies": "Single points on those structures, each with a search for lower electronic states, in x2c-TZVPPall (quadruple zeta from K on) with added diffuse functions, and with no counterpoise correction. Open shells are unrestricted, and so is a singlet where that lowers it. Each species has the spin that is lowest in ωB97M-V, which is the main method. ωB97M(2) is a double hybrid. Its second-order term can fail badly for a partly filled d shell, above all in the first row.", "CCSD(T)": "On restricted Hartree–Fock orbitals, in x2c-TZVPPall, plus MP2's change on going to x2c-QZVPPall with added diffuse functions. Hf to Hg instead have cc-pwCVTZ-PP and cc-pwCVQZ-PP, with core potentials. The valence is correlated, with any shells just under it, and the rest is frozen. It isn't extrapolated to a complete basis.", "thermal_terms": "An ideal gas at 1 bar, of rigid rotors with PBE0-D3(BJ)'s unscaled harmonic vibrations. The entropy of modes under about 100 cm⁻¹ is damped by Grimme's formula. Only one conformer counts, so entropies and free energies of floppy molecules are rough. All the methods share these terms, and the spin–orbit shift.", "charges_and_bond_orders": "Intrinsic charges and spin populations come from the DFT code's own form of intrinsic atomic orbitals, and bond orders are Wiberg–Mayer indices in similar orbitals.", "spin_orbit_coupling": "Its shift is that of self-consistent two-component PBE0, in a triple-zeta basis with spin–orbit core potentials on heavy atoms. A light degenerate radical has its first-order lowering instead, and a free F, Cl or Br atom has its hydride's shift plus that lowering (an atom's from the DFT code's built-in PBE atom)."}, "check_against_measurements": "This reaction counts as unchecked, as the check had too few cases like it. On 30 measured transition metals' bond enthalpies (nearly all to F, Cl or methyl, and none of them to Zr or Hf), ωB97M-V is off by a mean of 18 kJ/mol (4.8%), and passes the marks that were set beforehand.", "check_of_the_search": "Of 139 random reactions that were searched again, with 2.5 times the effort and other random starts, 0 of 263 species and 2 of 32 saddles came out over 4 kJ/mol lower. The largest fall in a barrier was 41 kJ/mol (13%). The reaction enthalpies moved by a mean of 0.1 kJ/mol (0.04%). That leaves out 1 whose repeat hadn't ended.", "products_less_reactants": {"enthalpy_at_298_K_kJ_per_mol": {"ωB97M-V": 396.1, "PBE0-D3(BJ)": 382.5, "r²SCAN-D4": 374.1, "ωB97M(2)": 404.7, "CCSD(T)": 404.7}, "agreement": "The 5 values agree on its sign. They span 31 kJ/mol, or 8% of ωB97M-V's.", "its_parts_kJ_per_mol": {"ωB97M-V electronic energy": 406.6, "spin–orbit shift": -0.1, "PBE0-D3(BJ) zero-point energy": -11.8, "heating to 298 K": 1.3}, "PBE0-D3(BJ)_entropy_at_298_K_J_per_mol_K": 182, "ωB97M-V_Gibbs_energy_at_1_bar_kJ_per_mol": {"298 K": 342, "500 K": 304, "700 K": 267}, "D3(BJ)_dispersion's_part_of_PBE0's_value_kJ_per_mol": 17.7}, "the_broken_bond_in_PBE0-D3(BJ)": {"ligand": "NMe2", "distances_Å": {"Hf–N": 1.991}, "bond_order": 1.05, "relaxed_force_constant_N_per_m": 350, "ligand's_intrinsic_charge_e": -0.25, "ligand's_Bader_charge_e": -0.52, "electronic_energy_to_part_the_unrelaxed_fragments_kJ_per_mol": 416, "their_relaxation_afterwards_kJ_per_mol": {"the rest": -22, "the ligand": -2}}, "ceilings_on_the_rate": {"method": "A rough ceiling, as no path was searched: the equilibrium constant, times the rate at which the two products would rejoin if every collision of hard spheres 5 Å across did so, and at most kT/h. A barrier to rejoining, a change of spin or the need to line up makes the real rate lower, perhaps by powers of ten. It's the forward rate alone, in the high-pressure limit, so a small molecule at a reactor's pressure can be far slower, and a surface far faster. The rates aren't checked against measurements, and an error of 10 kJ/mol changes one 8-fold at 300 °C. The methods share their entropies, whose error can be tenfold too, and isn't in the spread.", "200 °C": {"log10_of_the_rate_per_s": {"ωB97M-V": -24.3, "PBE0-D3(BJ)": -22.8, "r²SCAN-D4": -21.9, "ωB97M(2)": -25.3, "CCSD(T)": -25.3}, "spread_across_methods_in_powers_of_ten": 3.4, "in_ωB97M-V": {"set_by": "the products' parting", "ΔH_kJ_per_mol": 394, "log10_of_the_prefactor_of_exp(−ΔH/RT)_per_s": 19.2}}, "300 °C": {"log10_of_the_rate_per_s": {"ωB97M-V": -16.7, "PBE0-D3(BJ)": -15.5, "r²SCAN-D4": -14.7, "ωB97M(2)": -17.5, "CCSD(T)": -17.5}, "spread_across_methods_in_powers_of_ten": 2.8, "in_ωB97M-V": {"set_by": "the products' parting", "ΔH_kJ_per_mol": 393, "log10_of_the_prefactor_of_exp(−ΔH/RT)_per_s": 19.1}}, "400 °C": {"log10_of_the_rate_per_s": {"ωB97M-V": -11.4, "PBE0-D3(BJ)": -10.4, "r²SCAN-D4": -9.7, "ωB97M(2)": -12.1, "CCSD(T)": -12.1}, "spread_across_methods_in_powers_of_ten": 2.4, "in_ωB97M-V": {"set_by": "the products' parting", "ΔH_kJ_per_mol": 392, "log10_of_the_prefactor_of_exp(−ΔH/RT)_per_s": 19.0}}}, "species": [{"species": "HfCl2(NMe2)2", "name": "dichlorobis(dimethylamido)hafnium", "formula": "C4H12Cl2HfN2", "spin": "singlet", "starts_relaxed": {"by the learned potential": 32, "by DFT, until clearly higher": 1}, "in_PBE0-D3(BJ)": {"bonds_to_the_centre": [{"ligand": "Cl", "count": 2, "distances_Å": {"Hf–Cl": 2.362}, "bond_order": 0.91, "relaxed_force_constant_N_per_m": 212, "ligand's_intrinsic_charge_e": -0.42}, {"ligand": "NMe2", "count": 2, "distances_Å": {"Hf–N": 1.988}, "bond_order": 1.08, "relaxed_force_constant_N_per_m": 355, "ligand's_intrinsic_charge_e": -0.23}], "angles_degrees": {"Cl–Hf–Cl": [114], "Cl–Hf–N": [107, 109, 110, 111], "N–Hf–N": [105]}, "centre's_charge_e": {"intrinsic": 1.29, "Bader": 2.42}, "dipole_moment_D": 3.58, "highest_filled_level_eV": -6.77, "orbital_gap_eV": 6.08, "zero_point_energy_kJ_per_mol": 434.2, "entropy_at_298_K_J_per_mol_K": 514, "strongest_harmonic_infrared_bands_[cm⁻¹,km/mol]": [[983, 178], [1301, 96], [2988, 208], [2994, 93], [3036, 110]], "atoms_Å": "Hf 0.000 0.000 0.000; Cl -0.343 2.197 -0.798; Cl -1.728 -0.785 1.393; C 2.891 0.469 0.241; N 1.761 -0.136 0.914; C 2.107 -0.736 2.180; H 3.671 -0.272 0.024; H 3.339 1.267 0.847; H 2.588 0.918 -0.711; H 1.227 -1.175 2.652; H 2.527 0.006 2.870; H 2.854 -1.530 2.051; C -1.046 -1.214 -2.415; N 0.144 -1.189 -1.591; C 1.200 -2.022 -2.104; H -1.466 -2.225 -2.486; H -0.842 -0.851 -3.430; H -1.831 -0.570 -1.998; H 2.074 -1.973 -1.453; H 0.884 -3.071 -2.168; H 1.504 -1.708 -3.111"}}, {"species": "HfCl2(NMe2)", "name": "dichloro(dimethylamido)hafnium", "formula": "C2H6Cl2HfN", "spin": "doublet", "⟨S²⟩_in_ωB97M-V": 0.752, "starts_relaxed": {"by the learned potential": 24, "by DFT, until clearly higher": 1}, "in_PBE0-D3(BJ)": {"bonds_to_the_centre": [{"ligand": "Cl", "count": 2, "distances_Å": {"Hf–Cl": 2.336}, "bond_order": 1.0, "relaxed_force_constant_N_per_m": 223, "ligand's_intrinsic_charge_e": -0.38}, {"ligand": "NMe2", "count": 1, "distances_Å": {"Hf–N": 1.978}, "bond_order": 1.14, "relaxed_force_constant_N_per_m": 368, "ligand's_intrinsic_charge_e": -0.22}], "angles_degrees": {"Cl–Hf–Cl": [128], "Cl–Hf–N": [116]}, "centre's_charge_e": {"intrinsic": 0.98, "Bader": 1.89}, "centre's_intrinsic_spin_population": 1.06, "dipole_moment_D": 3.13, "highest_filled_level_eV": -5.27, "orbital_gap_eV": 3.43, "zero_point_energy_kJ_per_mol": 219.7, "entropy_at_298_K_J_per_mol_K": 416, "strongest_harmonic_infrared_bands_[cm⁻¹,km/mol]": [[378, 83], [991, 112], [3001, 133], [3052, 48], [3106, 36]], "atoms_Å": "Hf 0.000 0.000 0.000; Cl -1.263 -1.899 0.504; Cl -0.721 2.220 -0.084; C 2.530 -1.616 -0.407; N 1.912 -0.307 -0.404; C 2.845 0.753 -0.726; H 1.802 -2.393 -0.160; H 2.950 -1.851 -1.392; H 3.341 -1.670 0.329; H 3.276 0.608 -1.724; H 2.350 1.727 -0.715; H 3.667 0.786 -0.002"}}, {"species": "NMe2", "name": "dimethylaminyl radical", "formula": "C2H6N", "smiles": "C[N]C", "spin": "doublet", "⟨S²⟩_in_ωB97M-V": 0.754}], "run_times": ["search over shapes, conformers and spins, with the learned potential OrbMol-v2, 3 runs (9 to 21 atoms): 11 to 165 s each on 4 vCPUs (AMD EPYC).", "PBE0-D3(BJ) relaxations and vibrations, in the DFT code, 2 runs (12 to 21 atoms): 308 to 515 s each on 8 vCPUs (AMD EPYC).", "single points in four functionals, with PBE0's charges and bond orders, in the DFT code, 2 runs (12 to 21 atoms): 164 to 233 s each on 8 vCPUs (AMD EPYC).", "PBE0-D3(BJ) relaxations and vibrations, in the DFT code (9 atoms): 16 s on 4 vCPUs (AMD EPYC).", "single points in four functionals, with PBE0's charges and bond orders, in the DFT code (9 atoms): 31 s on 4 vCPUs (AMD EPYC).", "PBE0 single points without and with spin–orbit coupling, in the DFT code (21 atoms): 25 s on 8 vCPUs (AMD EPYC).", "CCSD(T) in a triple-zeta basis, and MP2 in a quadruple-zeta one, in the DFT code (21 atoms): 26 s on one H200.", "PBE0 single points without and with spin–orbit coupling, in the DFT code, 2 runs (9 to 12 atoms): 23 to 86 s each on 4 vCPUs (AMD EPYC).", "CCSD(T) in a triple-zeta basis, and MP2 in a quadruple-zeta one, in the DFT code (12 atoms): 1,140 s on 16 vCPUs (AMD EPYC).", "CCSD(T) in a triple-zeta basis, and MP2 in a quadruple-zeta one, in the DFT code (9 atoms): 28 s on 8 vCPUs (AMD EPYC).", "PBE0-D3(BJ) single points of the two unrelaxed fragments, in the DFT code (12 atoms): 17 s on 8 vCPUs (AMD EPYC)."]}